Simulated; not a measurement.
{"formula": "Na2PoCl6", "space_group": "Pnnm", "property": "relaxed structure and formation energy", "method": {"name": "r²SCAN+rVV10", "program": "our DFT code", "known_error": "On compounds with a large volume per atom in our tests, it missed measured formation enthalpies by 0.06 eV per atom and volumes by 1.7% on average."}, "notes": ["A learned potential took the relaxation's first steps, and DFT finished it. No distortion of lower symmetry was looked for, except any that an order of spins or orbitals brings, so the crystal may be unstable against one.", "The values with spin–orbit coupling rest on a further run, with no atom moved. All the others leave it out. In our tests on six compounds, our DFT code and VASP differed by 0.01 eV per atom on average in the coupling's effect on the formation energy.", "The hull is built from a list of measured and predicted phases of these elements, in the same method. Most of those were relaxed by a learned potential and then loosely by DFT, which in a few left the potential's cell as it was.", "Without spin–orbit coupling, which lowers free atoms of Tl, Pb, Bi and Po, the cohesive energy is too high.", "The density takes Po's mass number as 209.", "A label such as Cl1 counts that element's sites, in the structure's order.", "The formation energy is relative to bcc Na, simple cubic Po and Cl₂ molecules.", "Nearly all the compounds of Po from which the hull is built are copies of like elements' compounds, so a missing competing phase is likelier than usual.", "Polonium has no stable isotope, so this crystal is radioactive.", "Without spin–orbit coupling, the gap in r²SCAN+rVV10 of a compound of Pb, Bi or Po can be far wider than the real one, as it is in PbTe and Bi₂Te₃.", "With spin–orbit coupling a gap in r²SCAN+rVV10 is usually too narrow, so it needn't be nearer the real one than the gap without."], "values": {"formation_energy_eV_per_atom": -1.487, "energy_above_hull_meV_per_atom": 0, "cohesive_energy_eV_per_atom": 2.89, "band_gap_eV": 4.04, "gap_is_direct": false, "least_direct_gap_eV": 4.08, "density_g_per_cm3": 3.16, "volume_Å3_per_atom": 27.33, "magnetic_order": "none", "formation_energy_with_spin_orbit_eV_per_atom": -1.424, "band_gap_with_spin_orbit_eV": 2.74, "least_direct_gap_with_spin_orbit_eV": 2.76, "dimensions_of_bonding": 3, "is_polar": false, "nearest_neighbours_Å": {"Po–Cl": 2.61, "Na–Cl": 2.75}, "neighbours": {"Na": "6 Cl (4 at 2.75 and 2 at 2.82 Å) [NaCl₆ octahedron, angles 81 to 95°]", "Po": "6 Cl (2 at 2.61 and 4 at 2.62 Å) [PoCl₆ octahedron]", "Cl1": "1 Po at 2.61 Å and 2 Na at 2.82 Å", "Cl2": "1 Po at 2.62 Å and 2 Na at 2.75 Å"}, "lowest_mixture_of_other_formulas": [{"formula": "PoCl4", "space_group": "Pnnm", "share_of_atoms": 0.556, "formation_energy_eV_per_atom": -0.916, "structure_is_by_analogy": true}, {"formula": "NaCl", "space_group": "Fm-3m", "share_of_atoms": 0.444, "formation_energy_eV_per_atom": -2.147, "structure_is_from": "the Materials Project"}], "energy_above_that_mixture_meV_per_atom": -24}, "structure": {"cell": {"a": 6.134, "b": 6.929, "c": 11.575}, "sites": [["Na", "4e", 0, 0, 0.1755], ["Po", "2c", 0, 0.5, 0], ["Cl", "4g", 0.2393, 0.1878, 0], ["Cl", "8h", 0.2391, 0.666, 0.1586]], "relaxed_in": "r²SCAN+rVV10", "before_relaxation": {"source": "a guess, made by putting other elements into another crystal's structure, with its cell estimated from like compounds, by learned potentials and a fit to DFT's volumes", "space_group": "Pnnm", "cell": {"a": 6.648, "b": 6.902, "c": 11.334}, "sites": [["Na", "4e", 0, 0, 0.1836], ["Po", "2c", 0, 0.5, 0], ["Cl", "4g", 0.2214, 0.1864, 0], ["Cl", "8h", 0.223, 0.6661, 0.162]]}}, "notes_on_the_results": {"notes": ["Through its 6 Cl, Na shares edges with 1 Na and 2 Po, and corners with 4 Na (Na–Cl–Na 128°) and 2 Po. Through its 6 Cl, Po shares edges with 4 Na, and corners with 4 Na.", "Another structure of this formula, one built by analogy with a form of Na₂ThCl₆, in space group P4_2/mnm, lies 10 meV per atom above the crystal.", "The relaxed crystal is itself among the listed phases, one built by analogy with a form of Na₂PbCl₆.", "No moments survive from a start with parallel spins.", "The band gap is indirect, from a point near k = (0.35, 0.22, 0.5) to the zone-boundary point k = (0.5, 0, 0). The least direct gap lies at the zone-boundary point k = (0.5, 0, 0.5). Here k is in the reciprocal axes of the conventional cell."]}, "run_times": {"relaxation_and_ground_state": ["The learned potential PET-MAD, first guess at the structure, which DFT may not use (18 atoms): 10 s on 4 vCPUs (AMD EPYC).", "Our DFT code, r²SCAN+rVV10 single point, 2 runs (18 atoms, 18 k-points): 31 s and 2.0 min (spin-polarised) on 4 vCPUs (Intel Xeon).", "Our DFT code, r²SCAN+rVV10 single point (18 atoms, 72 k-points): 12 s on 16 vCPUs (Intel Xeon).", "Our DFT code, r²SCAN+rVV10 relaxation (18 atoms, 18 k-points, 11 steps): 1.8 min on 16 vCPUs (Intel Xeon).", "Our DFT code, r²SCAN+rVV10 single point with band energies, 2 runs (18 atoms, 24 k-points): 15 s (bands at 27 k-points) and 27 s (bands at 60 k-points) on 16 vCPUs (Intel Xeon).", "Our DFT code, r²SCAN+rVV10 single point with band energies (18 atoms, 24 k-points, bands at 10 k-points): 53 s on 4 vCPUs (Intel Xeon).", "Our DFT code, r²SCAN+rVV10+SOC single point with band energies, 2 runs (18 atoms, 18 k-points): 2.1 min (bands at 15 k-points) and 28 min (with a search for the band edges over many further k-points) on 16 vCPUs (Intel Xeon).", "Together these used 9.0 vCPU-hours."]}}